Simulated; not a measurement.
{"formula": "CaTa2O6", "space_group": "Pm-3", "property": "lattice thermal conductivity", "of": {"temperature_K": 300}, "method": {"name": "harmonic phonons by finite displacements in r²SCAN", "program": "Our DFT code for the forces and phonopy 4.13 for the interpolation, with our own scripts for the force constants and sums", "known_error": "In our tests of r²SCAN, 11 of 136 crystals with a measured structure had an imaginary mode, and in 7 crystals whose lowest mode was at 20i to 73i cm⁻¹, VASP's lay within 9 cm⁻¹ of it."}, "notes": ["The values leave out spin–orbit coupling.", "The remaining notes are on the crystal's structure and ground state.", "A real form can lie above another if it is made at high pressure or temperature. DFT can also misrank two forms, as r²SCAN puts rutile above anatase, and hcp Co above bcc.", "The gap in r²SCAN is typically 20 to 30% too narrow, by our tests.", "With spin–orbit coupling a gap in r²SCAN is usually too narrow, so it needn't be nearer the real one than the gap without."], "caution": "Some of these results are doubtful; see the notes after them.", "values": {"conductivity_W_per_m_K": null}, "structure": {"cell": {"a": 7.781}, "sites": [["Ca", "1a", 0, 0, 0], ["Ca", "3c", 0, 0.5, 0.5], ["Ta", "8i", 0.2508, 0.2508, 0.2508], ["O", "12j", 0, 0.2226, 0.2747], ["O", "12k", 0.5, 0.2895, 0.2173]], "relaxed_in": "r²SCAN", "starting_structure": "a calculated one from the Materials Project"}, "ground_state": {"method": "r²SCAN", "program": "our DFT code", "energy_above_hull_meV_per_atom": 87, "magnetic_order": "none"}, "notes_on_the_results": {"notes": ["No conductivity was calculated, since the Boltzmann equation needs every phonon to be real.", "There are imaginary modes at 4 of the 4 wavevectors that were calculated. The lowest calculated mode is 87i cm⁻¹ at Γ. It has 52% of its kinetic energy on Ca and 40% on O. Ca moves furthest. So the crystal would distort at 0 K, unless zero-point motion prevents it. Heat can make such a structure stable, which harmonic phonons can't show.", "The remaining notes are on the crystal's structure and ground state.", "The crystal lies 87 meV per atom above another structure of this formula, a measured one (COD 9012587) in space group Pnma.", "The ground state's band edges weren't searched for again with spin–orbit coupling, so its gap with that may be too wide."]}, "run_times": {"this_property": ["Our DFT code, r²SCAN single point (36 atoms, 32 k-points): 21 s on 4 vCPUs (AMD EPYC).", "Our DFT code, r²SCAN single point, 48 runs: from 17 s (36 atoms, 32 k-points) to 43 s (72 atoms, 16 k-points) on 16 vCPUs (AMD EPYC), summing to 24 min.", "Our DFT code, r²SCAN DFPT permittivity and Born charges with their ground state (36 atoms, 32 k-points, 32-point k-mesh for the density and further k-points of its own for the field's response): 22 s on 16 vCPUs (AMD EPYC).", "phonopy, phonon spectrum and thermal properties from given force constants (36 atoms): 5 s on 4 vCPUs (AMD EPYC).", "phonopy, phonon density of states from given force constants (36 atoms): 2 s on 4 vCPUs (AMD EPYC).", "Together these used 6.5 vCPU-hours."]}}